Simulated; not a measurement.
{"material": "CuPd(110) on TaB(111) (CrB structure)", "family": "metal films on borides", "design": {"metal": "CuPd(110)", "substrate": "TaB(111)"}, "interface": "CuPd(110) on TaB(111) (CrB structure)", "metal_structure": "caesium chloride", "model": "A clean film on a clean face, at 0 K. It is strained to a common cell with at least six of its atoms to a layer, and never to a smaller one or a multiple of that, even where the two lattices match, so it usually meets the face at many different sites. The work of adhesion is the work to part them, or twice the metal's surface energy if that is less. The contact angle follows from it by the Young–Dupré equation.", "method": "r²SCAN+rVV10 with PAW at 450 eV, in the DFT code. The learned potential PET-MAD searched for the face's reconstruction and the film's placing, and DFT relaxed the lowest that it found, with the ceramic's lower half held and the film's outer layers rigid. There is no dipole correction. Each material's crystal and surface energy, and an insulator's band edges, were calculated once beforehand, and aren't among this design's timed runs.", "check_against_measurements": {"summary": "The work of adhesion was compared with published wetting, mostly read at second hand (Samsonov 1973, Passerone 2006 and 2007, and others). Nearly all is of liquid drops, whose works were divided by 0.78, the median ratio of the liquids' measured tensions to the calculated surface energies. On 18 pairs, changes were 1.21 J/m² off, against 1.36 for predicting none. All 18 were calculated to wet fully, though 13 were measured at over 90°, perhaps on oxidised faces. Each value is then twice the metal's surface energy, whatever the substrate. With one disputed pair, Cu on TiB₂, the method is no better than predicting no change. The height is unchecked. Those pairs are all on TiB₂, ZrB₂ and HfB₂, so the other borides are unchecked, as are films of Sb, Bi and compounds.", "properties": {"work of adhesion": {"bar": "missed, with an error in a change of 1.21 J/m² where at most 0.45 was allowed, and 55% of signs right where 80% were needed", "least_change_taken_as_resolved": "1.3 J/m²"}}}, "warnings": ["The film is perfectly ordered, and none of its elements is let gather at a face. Its contact angle is only formal."], "work_of_adhesion_J_per_m2": 3.9, "work_to_part_J_per_m2": 4.08, "work_to_part_before_sides_relax_J_per_m2": 4.5, "work_to_part_by_PET_MAD_J_per_m2": 3.63, "given_back_as_sides_relax_J_per_m2": {"film": 0.25, "ceramic": 0.17}, "contact_angle_degrees": 0, "metal_surface_energy_J_per_m2": 1.95, "ceramic_surface_energy_mean_of_both_faces_J_per_m2": 3.65, "first_layer_above_highest_ceramic_atom_angstrom": 1.82, "first_layer_to_nearest_ceramic_atom": {"Cu–B": {"least_angstrom": 2.24, "mean_angstrom": 2.55, "film_atoms": 5, "film_atoms_near_the_least": 3, "near_means_within_angstrom": 0.35}, "Cu–Ta": {"least_angstrom": 2.59, "mean_angstrom": 2.66, "film_atoms": 5, "film_atoms_near_the_least": 5, "near_means_within_angstrom": 0.35}, "Pd–B": {"least_angstrom": 2.14, "mean_angstrom": 2.44, "film_atoms": 5, "film_atoms_near_the_least": 4, "near_means_within_angstrom": 0.35}, "Pd–Ta": {"least_angstrom": 2.54, "mean_angstrom": 2.64, "film_atoms": 5, "film_atoms_near_the_least": 5, "near_means_within_angstrom": 0.35}}, "in_the_top_angstrom_of_a_cell_of_the_bare_face": "2 B and 2 Ta", "area_angstrom2": 61.0, "film_principal_strains": [0.054, -0.0691], "angle_as_laid_between_film_shortest_in_plane_bond_and_face_shortest_repeat_degrees": 19.7, "k_mesh": [4, 3, 1], "crystals": ["TaB is indexed in Cmcm, with a = 3.272 Å, b = 8.666 Å, c = 3.150 Å, as DFT relaxed it. It started from the Crystallography Open Database's entry 2310099, which PET-MAD relaxed first.", "CuPd is indexed in Pm-3m, with a = 2.966 Å, as DFT relaxed it. It started from the Crystallography Open Database's entry 9008813, which PET-MAD relaxed first."], "structure_relaxed_by_PET_MAD": {"cell_angstrom": [[-5.788, -4.393, 0.0], [2.32, -8.785, 0.0], [0.0, 0.0, 26.686]], "elements": ["B", "B", "B", "Ta", "Ta", "Ta", "Ta", "Ta", "Ta", "B", "B", "B", "B", "B", "B", "Ta", "Ta", "Ta", "Ta", "Ta", "Ta", "B", "B", "B", "B", "B", "B", "Ta", "Ta", "Ta", "Ta", "Ta", "Ta", "B", "B", "B", "B", "B", "B", "Ta", "Ta", "Ta", "Ta", "Ta", "Ta", "B", "B", "B", "Pd", "Pd", "Pd", "Pd", "Pd", "Cu", "Cu", "Cu", "Cu", "Cu", "Pd", "Pd", "Pd", "Pd", "Pd", "Cu", "Cu", "Cu", "Cu", "Cu", "Pd", "Pd", "Pd", "Pd", "Pd", "Cu", "Cu", "Cu", "Cu", "Cu", "Pd", "Pd", "Pd", "Pd", "Pd", "Cu", "Cu", "Cu", "Cu", "Cu"], "positions_angstrom": [[0.063, -0.462, 5.5], [-2.249, -9.247, 5.5], [-1.093, -4.854, 5.5], [-2.296, -6.908, 5.654], [-1.14, -2.515, 5.654], [-3.452, -11.3, 5.654], [-4.594, -8.632, 6.122], [-3.438, -4.24, 6.122], [0.038, -8.632, 6.122], [-4.687, -6.254, 6.036], [-1.211, -10.647, 6.036], [-0.056, -6.254, 6.036], [0.086, -2.756, 7.627], [-2.226, -11.541, 7.627], [-1.07, -7.149, 7.627], [-0.019, -0.377, 7.821], [-2.33, -9.162, 7.821], [-1.175, -4.769, 7.821], [-3.451, -6.524, 8.265], [-2.296, -2.131, 8.265], [1.18, -6.524, 8.265], [1.066, -4.145, 8.452], [-3.566, -4.145, 8.452], [-0.09, -8.538, 8.452], [-4.546, -5.027, 9.846], [-1.068, -9.422, 9.858], [0.088, -5.031, 9.863], [-0.022, -2.657, 10.011], [-2.332, -11.439, 10.024], [-1.172, -7.049, 10.024], [-3.454, -8.796, 10.472], [-2.297, -4.403, 10.459], [1.179, -8.788, 10.488], [-3.572, -6.42, 10.631], [-2.402, -2.025, 10.652], [1.072, -6.411, 10.654], [-4.547, -7.292, 12.062], [-3.367, -2.913, 12.056], [0.098, -7.302, 12.083], [-4.652, -4.923, 12.213], [-1.167, -9.348, 12.242], [-0.029, -4.951, 12.259], [-2.332, -6.694, 12.606], [-1.117, -2.295, 12.613], [-3.443, -11.051, 12.65], [-3.554, -8.693, 12.815], [-2.337, -4.356, 12.757], [1.106, -8.702, 12.855], [-0.817, -12.022, 14.43], [-0.92, -16.566, 14.827], [-3.517, -12.344, 14.857], [-3.734, -16.539, 14.82], [-3.906, -20.695, 14.404], [0.286, -18.68, 14.811], [-2.157, -14.414, 14.786], [-2.339, -18.68, 14.767], [-5.174, -14.233, 14.814], [0.484, -14.166, 14.803], [-0.638, -10.464, 16.942], [-0.824, -14.855, 16.969], [-1.081, -19.269, 16.952], [-3.639, -14.8, 16.927], [-3.843, -19.189, 16.881], [-2.044, -12.637, 16.899], [-2.337, -17.012, 16.973], [-2.669, -21.408, 16.919], [-5.173, -17.01, 16.898], [0.505, -17.013, 16.894], [-0.726, -13.048, 19.089], [-0.956, -17.44, 19.089], [-3.505, -13.048, 19.089], [-3.735, -17.44, 19.089], [-3.964, -21.833, 19.089], [0.319, -19.637, 19.089], [-2.23, -15.244, 19.089], [-2.46, -19.637, 19.089], [-5.01, -15.244, 19.089], [0.549, -15.244, 19.089], [-0.612, -10.852, 21.186], [-0.841, -15.244, 21.186], [-1.07, -19.637, 21.186], [-3.62, -15.244, 21.186], [-3.85, -19.637, 21.186], [-2.116, -13.048, 21.186], [-2.345, -17.44, 21.186], [-2.575, -21.833, 21.186], [-5.124, -17.44, 21.186], [0.434, -17.44, 21.186]]}, "structure_relaxed_by_DFT": {"cell_angstrom": [[-5.788, -4.393, 0.0], [2.32, -8.785, 0.0], [0.0, 0.0, 26.686]], "elements": ["B", "B", "B", "Ta", "Ta", "Ta", "Ta", "Ta", "Ta", "B", "B", "B", "B", "B", "B", "Ta", "Ta", "Ta", "Ta", "Ta", "Ta", "B", "B", "B", "B", "B", "B", "Ta", "Ta", "Ta", "Ta", "Ta", "Ta", "B", "B", "B", "B", "B", "B", "Ta", "Ta", "Ta", "Ta", "Ta", "Ta", "B", "B", "B", "Pd", "Pd", "Pd", "Pd", "Pd", "Cu", "Cu", "Cu", "Cu", "Cu", "Pd", "Pd", "Pd", "Pd", "Pd", "Cu", "Cu", "Cu", "Cu", "Cu", "Pd", "Pd", "Pd", "Pd", "Pd", "Cu", "Cu", "Cu", "Cu", "Cu", "Pd", "Pd", "Pd", "Pd", "Pd", "Cu", "Cu", "Cu", "Cu", "Cu"], "positions_angstrom": [[0.063, -0.462, 5.5], [-2.249, -9.247, 5.5], [-1.093, -4.854, 5.5], [-2.296, -6.908, 5.654], [-1.14, -2.515, 5.654], [-3.452, -11.3, 5.654], [-4.594, -8.632, 6.122], [-3.438, -4.24, 6.122], [0.038, -8.632, 6.122], [-4.687, -6.254, 6.036], [-1.211, -10.647, 6.036], [-0.056, -6.254, 6.036], [0.086, -2.756, 7.627], [-2.226, -11.541, 7.627], [-1.07, -7.149, 7.627], [-0.019, -0.377, 7.821], [-2.33, -9.162, 7.821], [-1.175, -4.769, 7.821], [-3.451, -6.524, 8.265], [-2.296, -2.131, 8.265], [1.18, -6.524, 8.265], [1.066, -4.145, 8.452], [-3.566, -4.145, 8.452], [-0.09, -8.538, 8.452], [-4.551, -5.029, 9.83], [-1.076, -9.42, 9.849], [0.08, -5.03, 9.852], [-0.041, -2.653, 10.005], [-2.351, -11.433, 10.019], [-1.194, -7.044, 10.025], [-3.468, -8.79, 10.478], [-2.308, -4.391, 10.454], [1.171, -8.78, 10.48], [-3.593, -6.406, 10.616], [-2.425, -2.01, 10.648], [1.052, -6.407, 10.656], [-4.569, -7.291, 12.028], [-3.375, -2.898, 12.025], [0.087, -7.298, 12.042], [-4.656, -4.92, 12.194], [-1.184, -9.326, 12.239], [-0.051, -4.94, 12.248], [-2.37, -6.668, 12.599], [-1.12, -2.269, 12.601], [-3.454, -11.046, 12.648], [-3.595, -8.693, 12.84], [-2.348, -4.342, 12.759], [1.076, -8.679, 12.867], [-0.849, -11.946, 14.339], [-0.897, -16.501, 14.81], [-3.536, -12.354, 14.828], [-3.704, -16.44, 14.77], [-3.898, -20.593, 14.318], [0.247, -18.636, 14.776], [-2.066, -14.33, 14.77], [-2.314, -18.6, 14.715], [-5.254, -14.162, 14.746], [0.519, -14.067, 14.747], [-0.622, -10.45, 16.86], [-0.795, -14.825, 16.918], [-1.07, -19.246, 16.885], [-3.622, -14.738, 16.844], [-3.828, -19.153, 16.783], [-2.013, -12.608, 16.84], [-2.329, -16.977, 16.929], [-2.669, -21.368, 16.88], [-5.134, -16.972, 16.847], [0.536, -16.992, 16.848], [-0.706, -13.037, 19.015], [-0.935, -17.43, 19.015], [-3.485, -13.037, 19.015], [-3.714, -17.43, 19.015], [-3.944, -21.823, 19.015], [0.34, -19.626, 19.015], [-2.21, -15.234, 19.015], [-2.44, -19.626, 19.015], [-4.989, -15.234, 19.015], [0.569, -15.234, 19.015], [-0.591, -10.841, 21.112], [-0.821, -15.234, 21.112], [-1.05, -19.626, 21.112], [-3.6, -15.234, 21.112], [-3.829, -19.626, 21.112], [-2.095, -13.037, 21.112], [-2.325, -17.43, 21.112], [-2.554, -21.823, 21.112], [-5.104, -17.43, 21.112], [0.454, -17.43, 21.112]]}, "work_of_adhesion_is_capped": "The calculated work to part is larger than the metal's own work of cohesion, so the work of adhesion is the latter. The work to part is the interface's, and a margin of under about 0.1 J/m² doesn't settle which would break first.", "run_times": ["search of a film's placings with PET-MAD (88 atoms): 48 s on 16 vCPUs (Intel Xeon).", "r²SCAN+rVV10 relaxation of a slab, 5 runs (40 to 88 atoms): 40 to 369 s each on 16 vCPUs (AMD EPYC, Intel Xeon)."]}